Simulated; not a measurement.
{"formula": "NH4VO(PO4)·H2O", "space_group": "P2_1", "property": "piezoelectric response", "method": {"name": "r²SCAN+U+rVV10 (U = 1 eV on V), from the Berry phases and stresses of strained cells, the Born charges and the vibrations at Γ, at 0 K, with those charges from Berry phases, and with the electronic permittivity in HSE06, in its magnetic order", "program": "dft", "known_error": "In our tests of r²SCAN on three crystals like wurtzite, d₃₃ was 2 to 20% from the measured one, and a soft crystal's coefficients, or those whose electrons' and atoms' parts largely cancel, can be much further off; none of those tests was on a magnet."}, "notes": ["Perturbation theory here doesn't take r²SCAN with spin, so the electronic permittivity, on which k² and g rest in part, is HSE06's. In our tests HSE06's electronic permittivity was 5% below the measured one in MnO, and 7 to 25% below PBEsol+U's in four oxides. The H nuclei's zero-point motion is left out, and can change the response greatly where a hydrogen bond is short or a group of atoms turns easily.", "The coefficients are the independent ones of one domain, in Voigt's notation, with x along a and y in the plane of a and b. e is for a held strain, and d for a free crystal. Both change sign in the inverted crystal.", "The remaining notes are on the crystal's structure and ground state.", "r²SCAN+U+rVV10 can choose the wrong magnetic order, or give one to a crystal that really has none.", "A U can give moments to a compound with one d electron that really has none, as it does the metal SrVO₃, and VO₂, whose ions really pair."], "caution": "The crystal's structure or ground state is in some doubt; see the notes after the results.", "values": {"largest_longitudinal_e_C_per_m2": 0.38, "largest_longitudinal_d_pC_per_N": 8.6, "largest_shear_d_pC_per_N": 19.1, "size_of_hydrostatic_d_pC_per_N": 3.7, "largest_longitudinal_g_mV_m_per_N": 144, "largest_thickness_coupling_k2_percent": 3.3, "largest_shear_thickness_coupling_k2_percent": 9.1, "largest_clamped_film_e31f_C_per_m2": 0.35, "largest_harvesting_figure_GPa": 2.1, "e_C_per_m2": {"e14": 0.04, "e16": 0.29, "e21": 0.28, "e22": 0.22, "e23": 0.06, "e25": -0.02, "e34": -0.03, "e36": -0.03}, "d_pC_per_N": {"d14": -0.6, "d16": 19.0, "d21": 2.3, "d22": 1.9, "d23": -0.4, "d25": -1.3, "d34": -1.6, "d36": -1.7}, "elastic_constants_GPa": {"C11": 106, "C12": 21.7, "C13": 13.1, "C22": 93.8, "C23": 16.4, "C33": 8.6, "C44": 16.6, "C55": 10.2, "C66": 15.3, "C15": -4.1, "C25": -1.0, "C35": -0.1, "C46": 2.5}}, "structure": {"cell": {"a": 7.666, "b": 4.715, "c": 8.42, "beta": 117.31}, "sites": [["N", "2a", 0.1391, 0, -0.1332], ["H", "2a", 0.0676, 0.0411, 0.419], ["H", "2a", 0.0128, 0.9752, 0.7514], ["H", "2a", 0.1316, 0.18, -0.0665], ["H", "2a", 0.1573, 0.8212, -0.0542], ["H", "2a", 0.243, 0.9339, 0.3807], ["H", "2a", 0.2566, 0.0206, 0.8392], ["V", "2a", 0.3534, 0.4099, 0.5885], ["P", "2a", 0.3867, 0.4648, 0.2198], ["O", "2a", 0.1915, 0.5098, 0.0603], ["O", "2a", 0.1812, 0.1007, 0.4019], ["O", "2a", 0.155, 0.5457, 0.5769], ["O", "2a", 0.3923, 0.5987, 0.396], ["O", "2a", 0.4371, 0.1483, 0.2463], ["O", "2a", 0.4418, 0.133, 0.7852]], "relaxed_in": "r²SCAN+U+rVV10 (U = 1 eV on V)", "starting_structure": "a measured one from the Crystallography Open Database"}, "ground_state": {"method": "r²SCAN+U+rVV10", "program": "dft", "energy_above_hull_meV_per_atom": 19, "magnetic_order": "ferromagnetic", "kind_of_order_is_decided_in_this_method": false}, "notes_on_the_results": {"notes": ["The longitudinal e is largest in size along (x, y, z) = (0.74, 0.67, 0.00), at +0.38 C/m². Of that, −0.13 comes from the electrons with the atoms held, and +0.51 from the atoms' shifts.", "A plate's most nearly longitudinal thickness vibration has a coupling k² of up to 3.3%, with the plate's normal along (x, y, z) = (−0.71, −0.71, 0.04). Along it, the static permittivity with the cell held is 6.4, and the stiffness against stretching is 76 GPa. A shear thickness vibration's k² is up to 9.1%, with the normal along (x, y, z) = (−1.00, 0.00, 0.07). Its motion is along (x, y, z) = (0.00, 1.00, 0.00), with an e of 0.29 C/m² in size and a stiffness at zero field of 14.9 GPa. The static permittivity along that normal is 6.2.", "In a film that its substrate holds in the plane, the transverse coefficient e₃₁,f, which is the charge on its faces for a stretch in the plane, is up to 0.35 C/m² in size, with the film's normal along (x, y, z) = (0.91, 0.41, −0.11). With that normal, e₃₁,f is −0.35 C/m² for a stretch along (x, y, z) = (−0.42, 0.91, −0.09), against −0.05 for one across that. Of the −0.35, +0.34 comes from the electrons with the atoms held, and −0.69 from the atoms' shifts. The harvesting figure e₃₁,f²/ε is up to 2.1 GPa, with the normal along (x, y, z) = (−0.90, 0.41, 0.13), where the film's relative permittivity is 6.5.", "In size, the largest longitudinal d is 8.6 pC/N, along (x, y, z) = (0.79, 0.60, −0.06). The largest voltage coefficient g of a plate with electrodes on its faces, which is d over the free crystal's permittivity, both along its normal, is 144 mV m/N, along (x, y, z) = (0.79, 0.61, −0.07). The largest shear coefficient of any cut is 19.1 pC/N in size, with the field along (x, y, z) = (−1.00, 0.00, 0.06), and the shear in a plane that contains the field. The hydrostatic coefficient, which is the polarisation that an equal pressure on all sides gives, is 3.7 pC/N in size. The least principal strain coefficient for a field along the polar axis is too unsure to count as a result, since a small error in the forces would change it by more than a quarter. The smaller entries of d are as uncertain, though the largest is firm.", "Those oversensitive figures came out as follows: the least principal strain coefficient −0.6 pC/N.", "For comparison, the crystal was relaxed again and calculated wholly in PBEsol, with a U of 2.4 eV on V, without dispersion forces. Its volume there is 10.1% larger. Its gap on the k-mesh is then 2.32 eV. That gives a largest longitudinal e of 0.33 C/m² and d of 8.2 pC/N. That relaxation, and any run in PBEsol with phonons or Berry phases, count in this record's times, but not in its values.", "The remaining notes are on the crystal's structure and ground state.", "The crystal's relaxation moved far from the starting structure.", "Its cell's a ends 13% longer than in the measured structure from which it began, which is beyond the usual error.", "The magnetic order is undecided, since the lowest states are too close to rank with confidence."]}, "run_times": {"this_property": ["r²SCAN+U+rVV10 finite-difference Γ-point phonons with their ground state (30 atoms, 60 k-points, spin-polarised): 18 min on 16 vCPUs (AMD EPYC).", "r²SCAN+U+rVV10 single point with Berry-phase polarisation, 100 runs (30 atoms, spin-polarised): from 15 s to 52 s (both of those: 96 k-points) on 16 vCPUs, summing to 40 min.", "HSE06 single point (30 atoms, 24 k-points, spin-polarised): 3.9 min on 16 vCPUs (AMD EPYC).", "HSE06 DFPT permittivity and Born charges with their ground state (30 atoms, 24 k-points, further k-points of its own for the field's response, spin-polarised): 11 min on 32 vCPUs (Intel Xeon).", "PBEsol+U single point, 2 runs (30 atoms, 45 k-points, spin-polarised): 18 to 28 s each on 4 vCPUs.", "PBEsol+U search for the lowest filling of the orbitals (30 atoms, 12 k-points, spin-polarised, light settings): 21 s on 4 vCPUs (Intel Xeon).", "PBEsol+U relaxation, 3 runs (30 atoms, spin-polarised): from 10 s (36 k-points, 2 steps) to 41 s (45 k-points, 14 steps) on 16 vCPUs (AMD EPYC), summing to 82 s.", "PBEsol+U single point with band energies, 2 runs (30 atoms, 140 k-points, spin-polarised): 40 s (bands at 66 k-points) and 49 s (bands at 94 k-points) on 16 vCPUs.", "PBEsol+U DFPT Γ-point phonons, permittivity and Born charges with their ground state (30 atoms, 50 k-points, further k-points of its own for the field's response, spin-polarised): 2.0 min on 16 vCPUs (AMD EPYC).", "PBEsol+U single point with Berry-phase polarisation, 9 runs (30 atoms, 72 k-points, spin-polarised): 13 to 23 s each on 16 vCPUs (AMD EPYC), summing to 2.5 min.", "Together these used 24 vCPU-hours."]}}